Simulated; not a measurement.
{"formula": "Ca3Au8Sb3", "space_group": "C2/m", "property": "electric field gradients and quadrupole couplings", "method": {"name": "r²SCAN", "program": "dft", "known_error": "These runs use's own PAW data, which differ from the ground state's."}, "notes": ["The gradients are for atoms at rest. Vzz is the tensor's principal value of largest size. A coupling is the size of eQVzz/h, for the isotope's tabulated quadrupole moment Q (Stone, IAEA, INDC(NDS)-0833, 2021). A site's number counts its element's sites in the structure's order.", "Spin–orbit coupling is left out, which can move the gradients at and beside Au and Sb. In our tests it moved some heavy elements' by next to nothing, and Bi's in Bi₂Se₃ by over half."], "caution": "Some of these results are doubtful; see the notes after them.", "values": {"sites": {"Ca1": {"Vzz_1e21_V_per_m2": -1.28, "asymmetry": 0.41, "isotope": "43Ca", "quadrupole_coupling_size_MHz": 1.26, "highest_NQR_line_MHz": 0.265}, "Ca2": {"Vzz_1e21_V_per_m2": -0.53, "asymmetry": 0.49, "isotope": "43Ca", "quadrupole_coupling_size_MHz": 0.528, "highest_NQR_line_MHz": 0.11}, "Au1": {"Vzz_1e21_V_per_m2": 22.9, "asymmetry": 0.43, "Vzz_axis": "at 72° to its shortest bond (to Au)", "isotope": "197Au", "quadrupole_coupling_size_MHz": 303, "highest_NQR_line_MHz": 156}, "Au2": {"Vzz_1e21_V_per_m2": 4.36, "asymmetry": 0.77, "Vzz_axis": "at 74° to its shortest bond (to Sb)", "isotope": "197Au", "quadrupole_coupling_size_MHz": 57.7, "highest_NQR_line_MHz": 31.5}, "Au3": {"Vzz_1e21_V_per_m2": 13.3, "asymmetry": 0.63, "Vzz_axis": "towards a neighbouring Au", "isotope": "197Au", "quadrupole_coupling_size_MHz": 176, "highest_NQR_line_MHz": 93.9}, "Au4": {"Vzz_1e21_V_per_m2": 10.6, "asymmetry": 0.85, "Vzz_axis": "along c", "isotope": "197Au", "quadrupole_coupling_size_MHz": 140, "highest_NQR_line_MHz": 77.9}, "Sb1": {"Vzz_1e21_V_per_m2": -16.0, "asymmetry": 0.45, "isotope": "121Sb", "quadrupole_coupling_size_MHz": 209, "highest_NQR_line_MHz": 60.6}, "Sb2": {"Vzz_1e21_V_per_m2": -5.8, "asymmetry": 0.85, "isotope": "121Sb", "quadrupole_coupling_size_MHz": 76.2, "highest_NQR_line_MHz": 20.6}}}, "structure": {"cell": {"a": 16.634, "b": 4.636, "c": 9.776, "beta": 123.72}, "sites": [["Ca", "2a", 0, 0, 0], ["Ca", "4i", 0.3023, 0, 0.2809], ["Au", "4i", 0.1302, 0, 0.8534], ["Au", "4i", 0.1404, 0, 0.4232], ["Au", "4i", 0.3376, 0, 0.9768], ["Au", "4i", 0.4997, 0, 0.3071], ["Sb", "2c", 0, 0, 0.5], ["Sb", "4i", 0.334, 0, 0.7026]], "relaxed_in": "r²SCAN", "starting_structure": "a calculated one from the Alexandria database"}, "ground_state": {"method": "r²SCAN", "program": "dft", "energy_above_hull_meV_per_atom": 58, "magnetic_order": "none"}, "notes_on_the_results": {"notes": ["By Löwdin's projections in the DFT code, Au1's d orbitals hold 9.73 electrons, and dxy + dx²−y² − (dxz + dyz)/2 − dz² is −0.03, with z along the axis of Vzz; Au3's d orbitals hold 9.71 electrons, and dxy + dx²−y² − (dxz + dyz)/2 − dz² is −0.04, with z along the axis of Vzz; Au4's d orbitals hold 9.74 electrons, and dxy + dx²−y² − (dxz + dyz)/2 − dz² is 0.00, with z along the axis of Vzz. These counts move charge from anions to cations, so they compare only between sites with like neighbours, and to about 0.03 electron. A positive imbalance makes Vzz more positive, but uneven p orbitals, which aren't counted, often outweigh it.", "The gradient at Au1, Au2, Au3 and Au4 is less sure than the known error says. Those of linear gold(I) were 11 to 38% too small, and those of square-planar gold(III) up to 1.9 mm/s off, most of all where the measured one is near zero.", "At Ca1, Ca2, Sb1 and Sb2, a coarser mesh of k-points may change the gradient by up to a quarter, or by 0.04 × 10²¹ V/m² where it is small.", "Where the asymmetry is near 1, Vzz's sign and axis say little."]}, "run_times": {"this_property": ["r²SCAN single point with electric field gradients (14 atoms, 675 k-points): 35 s on 16 vCPUs (Intel Xeon).", "r²SCAN single point with electric field gradients on a coarser k-mesh as a check (14 atoms, 288 k-points): 2.5 min on 4 vCPUs (Intel Xeon).", "r²SCAN single point (14 atoms, 288 k-points): 36 s on 16 vCPUs (Intel Xeon).", "Together these used 29 vCPU-minutes."]}}